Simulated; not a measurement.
{"formula": "La6BiAs5", "space_group": "C2/m", "property": "orbital make-up of the electronic states", "method": {"name": "r²SCAN+rVV10, with Löwdin's projections of the states", "program": "our DFT code", "known_error": "In our tests on 61 crystals, our DFT code and VASP agreed within 0.05 eV on a centre and 1 point on a share nine times in ten, but another choice of orbitals often changes a share by 10 to 60% of itself, and typically moves a centre by 0.1 eV, or by 0.3 for an early metal's d and 0.7 for a metal's p."}, "notes": ["Our DFT code projects the states on free atoms' orbitals, made orthogonal by Löwdin's method, and our own script averages over energy, so counts and shares are approximate.", "A shell's centre is the mean energy of the middle 80% of its filled states, over all its element's atoms, and its marks are the means around their 10% and 90% points. Its count includes its share of the bonds, so a formally empty shell has one too.", "Energies are from the Fermi level, and states are counted down to −12 eV, or −17 for La 5d, Bi 6s, Bi 6p, As 4s and As 4p. A shell may have gaps between its marks, so its centre is a mean and needn't be a level. Weight in a distant band can pull a mark far out, and the centre too.", "Densities of states are of both spins, and are converged to about 5%, except beside narrow peaks and in dips. Those at the Fermi level are averaged over about 0.1 eV, so beside a steep edge they take in its tail.", "The rest of the states lies in shells that aren't named, such as most elements' outer s, or in no orbital, as between the atoms. Most metals' empty p shells aren't projected on, so their neighbours' counts and shares take in part of that weight.", "The d shell of La is wide enough to take in part of the neighbours' states, so its weight in the filled states and at the Fermi level can be too high.", "The f shell of La is empty in the free atom, so its count is mixed in from other states, and its weight in the filled states and at the Fermi level depends much on the projection.", "These states are calculated without spin–orbit coupling, which would split Bi 6p."], "caution": "The crystal's structure or ground state is in some doubt; see the notes after the results.", "structure": {"cell": {"a": 7.661, "b": 13.265, "c": 7.652, "beta": 109.53}, "sites": [["La", "4i", 0.2593, 0, 0.7435], ["La", "8j", 0.2421, 0.3274, 0.7446], ["Bi", "2a", 0, 0, 0], ["As", "2d", 0, 0.5, 0.5], ["As", "4g", 0, 0.3332, 0], ["As", "4h", 0, 0.1644, 0.5]], "relaxed_in": "r²SCAN+rVV10", "starting_structure": "a calculated one from the Alexandria database"}, "values": {"filled_shells": {"La 5d": {"electrons_per_atom": 1.9, "centre_eV": null, "lower_mark_eV": null, "upper_mark_eV": -0.9}, "La 4f": {"electrons_per_atom": 0.2, "centre_eV": -1.19, "lower_mark_eV": -4.1, "upper_mark_eV": -0.4}, "Bi 6s": {"electrons_per_atom": 1.6, "centre_eV": -9.96, "lower_mark_eV": -10.2, "upper_mark_eV": -9.5}, "Bi 6p": {"electrons_per_atom": 3.8, "centre_eV": -1.39, "lower_mark_eV": -3.6, "upper_mark_eV": -0.5}, "As 4s": {"electrons_per_atom": 1.6, "centre_eV": -9.64, "lower_mark_eV": -10.0, "upper_mark_eV": -9.4}, "As 4p": {"electrons_per_atom": 3.9, "centre_eV": -1.7, "lower_mark_eV": -3.1, "upper_mark_eV": -0.9}}, "states_at_the_fermi_level_per_eV_per_atom": 0.037, "mean_states_per_eV_per_atom_in_ranges_from_the_fermi_level": {"−1.5 to 0 eV": 0.85, "−0.3 to 0 eV": 0.077, "0 to 0.3 eV": 0.05, "0 to 1.5 eV": 0.25}, "shares_at_the_fermi_level_percent": {"La 5d": 38, "As 4p": 34, "Bi 6p": 14, "La 4f": 12, "the rest": 2}, "states_at_the_fermi_level_per_eV_per_atom_of_its_element": {"La 5d": 0.029, "La 4f": 0.009, "Bi 6s": 0.0, "Bi 6p": 0.062, "As 4s": 0.0, "As 4p": 0.03}}, "ground_state": {"method": "r²SCAN+rVV10", "program": "our DFT code", "energy_above_hull_meV_per_atom": 22, "magnetic_order": "none"}, "notes_on_the_results": {"notes": ["Part of La 5d lies far down, among the s bands, which pull its lower mark down to −8.3 eV, and can pull its centre too, which comes out at −2.21 eV, so neither is given as a value.", "Within 1.5 eV of the Fermi level the density of states, per eV and atom and averaged over about 0.1 eV, is highest (2.62) at the lower end of that range. Within 1.5 eV of the Fermi level it is lowest (0.028) at +0.05 eV.", "The remaining notes are on the crystal's structure and ground state.", "The ground state's bands, in r²SCAN+rVV10, touch or overlap only slightly, and that functional can close a real gap.", "Spin–orbit coupling takes the ground state's density of states at the Fermi level from 0.04 to 0.07 per eV per atom."]}, "run_times": {"this_property": ["Our DFT code, r²SCAN+rVV10 single point with density of states (12 atoms, 180 k-points, 1,089-point k-mesh for the density of states): 80 s on 16 vCPUs (AMD EPYC)."]}}